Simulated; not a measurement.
{"material": "amorphous Sc₀.₉B₀.₁O₁.₅ on GaN", "family": "amorphous insulators on GaN and silicon carbide", "design": {"channel": "GaN", "host": "Sc", "guest": "B", "share": 0.1, "nitrogen": 0}, "what": "band alignment of amorphous Sc₀.₉B₀.₁O₁.₅ on GaN(0001)", "method": "The line-up is the mean of 10 stacks in r²SCAN, and the insulator's edges are the median of 6 vibrating cells in dielectric-dependent PBE0. All were quenched with the learned potential PET-MAD. The channel's edges are HSE06's, with spin–orbit coupling. The code is our DFT code, but for the channel's lattice and spin–orbit shift and the permittivity, which are VASP's. The interfaces are abrupt, with no interlayer. A stack has a gap if r²SCAN gives it over 0.3 eV at its one k-point. The others are averaged in, and the barriers are unsound if they are the majority. The optical permittivity is from r²SCAN in VASP.", "check_against_measurements": {"summary": "Barriers for holes were compared with 18 photoemission values from three groups, mostly of simple oxides on GaN. A change of insulator within one group's values was 0.63 eV off, against 1.03 eV for predicting no change, but among the metal oxides alone it was hardly better than predicting no change. Barriers for electrons failed the same check (1.6 eV off, no better than no change), and oxynitrides, the interface's own dipole and the other properties are unchecked.", "properties": {"barrier for holes": {"bar": "missed, with an error in a change of 0.63 eV, where 0.5 was allowed and predicting no change gives 1.03", "least_change_taken_as_resolved": "0.65 eV"}}, "failed": {"barrier for electrons": "an error in a change of 1.63 eV, against a bar of 0.50 and 1.60 for predicting no change"}}, "known_limit": "Against 12 measured cases on GaN and SiC, ten of this method's conduction edges were within about 0.8 eV, as often high as low. MgO's was about 3 eV too low, and that of an oxide of Al and Ti 1.5 eV too high. So a change in the barrier for electrons between insulators was no better than predicting none.", "caveats": ["By our own rule, a cell is partly crystallised if its cations' strongest Bragg peak is over half a perfect crystal's. Glassy ones have 0.15 to 0.4 of it, and some lie between.", "The hybrid's gaps of these glasses can miss those of real films by about 2 eV either way. Silica's is 9.9 eV against a measured 8.9 (Afanas'ev and Stesmans, 2000), and MgO's barriers on GaN are 2.3 eV for holes and 0.1 for electrons, against a measured 1.2 and 2.8 (Supardan and colleagues, 2019)."], "percent_of_stacks_with_a_gap": 100.0, "channel_gap_ev": 3.154, "values": {"electron_barrier_ev": 1.693, "hole_barrier_ev": 1.203, "insulator_gap_ev": 6.05}, "standard_errors_of_sampling": {"electron_barrier_ev": 0.158, "hole_barrier_ev": 0.108, "insulator_gap_ev": 0.129}, "partly_crystallised_but_counted_with_the_rest": {"stacks": "1 of 10", "cells_of_the_glass": "0 of 6"}, "definitions": "The barrier for holes is the channel's valence edge less the insulator's, and that for electrons is the insulator's conduction edge less the channel's. By our own rule, the glass's valence edge passes over one filled level for every 20 anions, which in oxides usually puts it 0.2 to 0.7 eV under the highest, and with nitrogen can put it further. Its conduction edge passes over up to as many empty levels that are spread over fewer than ten atoms.", "run_times": ["r²SCAN and HSE06 on the channel's crystal in our DFT code (4 atoms): 11 s on 16 vCPUs (Intel Xeon).", "melt, quench and vibrations of the glass with PET-MAD, 6 runs (105 atoms): 1,580 to 1,895 s each on 4 vCPUs (AMD EPYC).", "r²SCAN relaxation of the glass in our DFT code, 6 runs (105 atoms): 182 to 604 s each on 16 vCPUs (AMD EPYC, Intel Xeon).", "levels of the glass in our DFT code, once with HSE06 and twice with dielectric-dependent PBE0, 6 runs (105 atoms): 257 to 541 s each on 16 vCPUs (AMD EPYC, Intel Xeon).", "melt and quench of the insulator on the channel with PET-MAD, 10 runs (292 atoms): 685 to 6,775 s each on 16 vCPUs (AMD EPYC, Intel Xeon).", "r²SCAN relaxation of the stack in our DFT code, 10 runs (382 atoms): 369 to 1,511 s each on 16 vCPUs (AMD EPYC, Intel Xeon)."]}